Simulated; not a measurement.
{"formula": "NbV3O8", "space_group": "Cm", "property": "piezoelectric response", "method": {"name": "r²SCAN+U (U = 1 eV on V), from the Berry phases and stresses of strained cells, the Born charges and the vibrations at Γ, at 0 K, with those charges from Berry phases, and with the electronic permittivity in HSE06, in its magnetic order and averaged over that order's domains", "program": "dft", "known_error": "In our tests of r²SCAN on three crystals like wurtzite, d₃₃ was 2 to 20% from the measured one, and a soft crystal's coefficients, or those whose electrons' and atoms' parts largely cancel, can be much further off; none of those tests was on a magnet."}, "notes": ["Perturbation theory here doesn't take r²SCAN with spin, so the electronic permittivity, on which k² and g rest in part, is HSE06's. In our tests HSE06's electronic permittivity was 5% below the measured one in MnO, and 7 to 25% below PBEsol+U's in four oxides.", "The coefficients are the independent ones of one structural domain, in Voigt's notation, with x along a and y in the plane of a and b. e is for a held strain, and d for a free crystal.", "The remaining notes are on the crystal's structure and ground state.", "In our tests on oxides, the gap in r²SCAN with a U missed measured ones by 0.5 eV on average, and was about as often too wide as too narrow.", "r²SCAN+U can choose the wrong magnetic order, or give one to a crystal that really has none."], "values": {"largest_longitudinal_e_C_per_m2": 0.88, "largest_longitudinal_d_pC_per_N": 5.0, "largest_shear_d_pC_per_N": 7.8, "size_of_hydrostatic_d_pC_per_N": 1.9, "largest_longitudinal_g_mV_m_per_N": 38.5, "largest_thickness_coupling_k2_percent": 2.4, "largest_shear_thickness_coupling_k2_percent": 3.1, "largest_clamped_film_e31f_C_per_m2": 0.5, "largest_harvesting_figure_GPa": 2.0, "e_C_per_m2": {"e11": 0.87, "e12": 0.07, "e13": -0.03, "e15": -0.02, "e24": 0.08, "e26": -0.11, "e31": -0.21, "e32": -0.07, "e33": 0.29, "e35": -0.02}, "d_pC_per_N": {"d11": 4.9, "d12": -0.8, "d13": -2.2, "d15": 0.0, "d24": 1.2, "d26": -2.5, "d31": -1.7, "d32": -0.3, "d33": 2.1, "d35": -0.6}, "elastic_constants_GPa": {"C11": 252, "C12": 112, "C13": 128, "C22": 305, "C23": 101, "C33": 264, "C44": 50.6, "C55": 47.3, "C66": 39.0, "C15": -1.3, "C25": -3.7, "C35": 5.0, "C46": -8.4}}, "structure": {"cell": {"a": 12.191, "b": 3.794, "c": 6.59, "beta": 106.45}, "sites": [["Nb", "2a", 0, 0, 0], ["V", "2a", 0.0998, 0, 0.5808], ["V", "2a", 0.2956, 0, 0.9725], ["V", "2a", 0.3963, 0, 0.5445], ["O", "2a", 0.0635, 0, 0.2816], ["O", "2a", 0.1352, 0, 0.9068], ["O", "2a", 0.2497, 0, 0.6453], ["O", "2a", 0.3332, 0, 0.2889], ["O", "2a", 0.4617, 0, 0.9357], ["O", "2a", 0.5569, 0, 0.5713], ["O", "2a", 0.8342, 0, 0.9837], ["O", "2a", 0.9371, 0, 0.6283]], "relaxed_in": "r²SCAN+U (U = 1 eV on V)", "starting_structure": "a calculated one from the Materials Project"}, "ground_state": {"method": "r²SCAN+U", "program": "dft", "energy_above_hull_meV_per_atom": 30, "magnetic_order": "antiferromagnetic"}, "notes_on_the_results": {"notes": ["The longitudinal e is largest in size along (x, y, z) = (−1.00, 0.00, 0.08), at −0.88 C/m². Of that, +0.14 comes from the electrons with the atoms held, and −1.02 from the atoms' shifts, to which the vibration at 548 cm⁻¹ (84% O and 15% V, by kinetic energy) gives −0.57.", "A plate's most nearly longitudinal thickness vibration has a coupling k² of up to 2.4%, with the plate's normal along (x, y, z) = (−0.99, 0.00, 0.10). Along it, the static permittivity with the cell held is 14.2, and the stiffness against stretching is 252 GPa. A shear thickness vibration's k² is up to 3.1%, with the normal along (x, y, z) = (−0.73, 0.00, 0.69). Its motion is along (x, y, z) = (0.67, 0.00, 0.74), with an e of 0.49 C/m² in size and a stiffness at zero field of 64.6 GPa. The static permittivity along that normal is 13.5.", "In a film that its substrate holds in the plane, the transverse coefficient e₃₁,f, which is the charge on its faces for a stretch in the plane, is up to 0.50 C/m² in size, with the film's normal along (x, y, z) = (−0.99, 0.00, 0.10). With that normal, e₃₁,f is +0.50 C/m² for a stretch along (x, y, z) = (0.10, 0.00, 0.99), against +0.31 for one across that. Of the +0.50, −0.08 comes from the electrons with the atoms held, and +0.58 from the atoms' shifts, to which the vibration at 734 cm⁻¹ (92% O, by kinetic energy) gives +0.38. The harvesting figure e₃₁,f²/ε is up to 2.0 GPa, with the normal along (x, y, z) = (−0.25, 0.00, 0.97), where e₃₁,f is 0.48 C/m² in size and the film's relative permittivity is 12.9.", "In size, the largest longitudinal d is 5.0 pC/N, along (x, y, z) = (−1.00, 0.00, 0.08). The largest voltage coefficient g of a plate with electrodes on its faces, which is d over the free crystal's permittivity, both along its normal, is 38.5 mV m/N, along (x, y, z) = (−1.00, 0.00, 0.08). The largest shear coefficient of any cut is 7.8 pC/N in size, with the field along (x, y, z) = (−0.76, 0.00, 0.65), and the shear in a plane that contains the field. The hydrostatic coefficient, which is the polarisation that an equal pressure on all sides gives, is 1.9 pC/N in size.", "For comparison, the crystal was relaxed again and calculated wholly in PBEsol, with a U of 2.4 eV on V. Its volume there is 0.7% smaller. That gives a largest longitudinal e of 0.84 C/m² and d of 4.8 pC/N. That relaxation, and any run in PBEsol with phonons or Berry phases, count in this record's times, but not in its values."]}, "run_times": {"this_property": ["r²SCAN+U finite-difference Γ-point phonons with their ground state (24 atoms, 80 k-points, spin-polarised): 1.8 h on 16 vCPUs (AMD EPYC).", "r²SCAN+U single point with Berry-phase polarisation, 86 runs (24 atoms, spin-polarised): from 2.8 min (150 k-points) to 8.4 min (180 k-points) on 16 vCPUs, summing to 6.5 h.", "HSE06 single point (24 atoms, 36 k-points, spin-polarised): 10 min on 16 vCPUs (AMD EPYC).", "HSE06 DFPT permittivity and Born charges with their ground state (24 atoms, 36 k-points, spin-polarised): 79 min on 32 vCPUs (AMD EPYC).", "PBEsol+U single point, 4 runs (24 atoms, spin-polarised): from 9 s (18 k-points, light settings) to 34 s (36 k-points) on 4 vCPUs (AMD EPYC), summing to 71 s.", "PBEsol+U single point (24 atoms, 140 k-points, spin-polarised): 23 s on 16 vCPUs (AMD EPYC).", "PBEsol+U search for the lowest filling of the orbitals, 2 runs (24 atoms, 12 k-points, spin-polarised, light settings): 10 to 50 s each on 4 vCPUs (AMD EPYC).", "PBEsol+U relaxation (24 atoms, 36 k-points, spin-polarised, 7 steps): 24 s on 16 vCPUs (AMD EPYC).", "PBEsol+U single point with band energies, 2 runs (24 atoms, 140 k-points, spin-polarised): 36 s (bands at 37 k-points) and 1.7 min (bands at 101 k-points) on 16 vCPUs.", "PBEsol+U DFPT Γ-point phonons, permittivity and Born charges with their ground state (24 atoms, 80 k-points, 96-point k-mesh for the field's response in a reduced basis, spin-polarised): 3.0 h on 16 vCPUs (AMD EPYC).", "PBEsol+U single point with Berry-phase polarisation, 13 runs (24 atoms, 150 k-points, spin-polarised): 2.5 to 3.4 min each on 16 vCPUs (AMD EPYC), summing to 36 min.", "Together these used 238 vCPU-hours."]}}